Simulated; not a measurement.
{"step": "NH2NH* → NHNH* + H*", "face": "Ir(111)", "about": "Part of a network of reactions for the thermal atomic layer deposition of Ir on itself. The slab was cut from the crystal at rev-vdW-DF2's lattice (a = 3.859 Å), and is 11.1 Å thick, with its lowest 67% of atoms held. In rev-vdW-DF2's tests of this slab with Cl, CO and an adatom, a finer k-mesh than the energies' moved an energy of adsorption by up to 0.02 eV (1.0%), a wider cell (where the site was the same) by 0.05 eV (2.3%), and more held layers by 0.06 eV (2.9%), where the percentages are of those energies' mean size.", "method": "Plane-wave PAW DFT in our DFT code. rev-vdW-DF2 made the structures and vibrations, from starts that learned potentials proposed, and r²SCAN+rVV10, optB88-vdW and RPBE are single points on those structures. optB88-vdW is close kin to rev-vdW-DF2, so their agreement shows little, and RPBE has no dispersion, so it binds large fragments too weakly. A star marks what is adsorbed. Each fragment is alone in its cell on a clean face, where a film that grows is crowded and rough. Energies are electronic, with no zero-point energy unless they say so. The slab is Ir96, with its lowest 64 atoms held, in a cell of 1.03 nm² by 27.5 Å, with a dipole correction. Its k-mesh is 2×2 shifted for structures and 3×3 shifted for energies, which are extrapolated from a Gaussian smearing of 0.2 eV. Each energy had a search for lower electronic states. rev-vdW-DF2's also tested for a magnet, and the other methods have spin only where it found one. Wavenumbers are with the slab held still, so by the reduced mass the stretch of a bond to one of its atoms is too low, by up to about half where that atom is much the lighter. Reactants and products are each at their lowest found, and apart, from runs that aren't among those timed here. Atoms count as bonded within 1.22 times the sum of their covalent radii plus 0.1 Å, and hollows of different stacking aren't told apart.", "search": "The learned potential PET-MAD began 18 scans and 40 guesses with the bonds half made, and refined the lowest, which it also tried at 24 other places. Another learned potential climbed from 32 copies of the lowest tops. DFT tried 2 of the lowest paths, and a lower one may exist. Moves between sites and conformers are taken to be faster than the step. One calculator jumped between all these structures, which is the likely cause of any warning on its trajectory's energy.", "known_errors": ["Against 15 barriers of small molecules on Ru, Rh, Ir and NiAl, derived from measurements (three are those of functionals that match molecular beams, one of them RPBE), the mean absolute error was 0.41 eV (46% of the mean size) in rev-vdW-DF2, 0.50 (55%) in r²SCAN+rVV10, 0.35 (39%) in optB88-vdW and 0.16 (18%) in RPBE. On average rev-vdW-DF2 put the 7 from the gas 0.56 eV (77%) too low, the 5 splittings on the surface 0.29 eV (31%) too low and the 3 recombinations 0.28 eV (22%) too high. In rev-vdW-DF2, 29 differences between them of over 0.2 eV (0.87 on average) were 58% off, and 86% had the right sign. So rev-vdW-DF2 missed our pass mark (0.2 eV and 25%, with differences under 50% off and 85% right in sign). RPBE met it. Trends between faces are barely tested. No measured case had a halogen, a precursor or a large ligand, or was on Mo or a silicide.", "A random 162 steps were searched again on PET-MAD alone, about three times as hard and from another seed. In rev-vdW-DF2 its top was over 0.1 eV lower (about 14% of a typical barrier) in 24, and that much higher in 11. Only 10 of the lower ones were converged saddles that lead to the products, and those were at most 0.5 eV lower.", "As a test of the program alone, VASP made r²SCAN+rVV10 single points on the same structures for 1099 steps of smaller fragments without spin. Its barriers differed from our DFT code's by a mean 0.004 eV (0.6% of their mean size), and by at most 0.03."], "outcome": "The top is a saddle that was converged on DFT's forces, with a negative curvature along its mode. DFT relaxations from its two sides gave the structures before and after it. Those could stop at 0.05 eV/Å, so either may be a shelf and no true minimum.", "top_above_the_reactants_eV": {"rev-vdW-DF2": 1.05, "r²SCAN+rVV10": 1.14, "optB88-vdW": 1.08, "RPBE": 1.09, "range": "0.09 eV, 8% of their mean size (0.09 eV without RPBE)"}, "reaction_energy_eV": {"rev-vdW-DF2": 0.25, "r²SCAN+rVV10": 0.28, "optB88-vdW": 0.23, "RPBE": 0.18, "range": "0.10 eV, 43% of their mean size (0.05 eV without RPBE)", "signs": "agree"}, "rates": {"about": "By transition-state theory, at kT/h over the highest in free energy of the top and the two sides, with no tunnelling, diffusion or count of equivalent paths. Where two fragments meet, a constant is per site, and is to be multiplied by both coverages. The adsorbate's atoms vibrate harmonically on a rigid slab, with imaginary modes and those under 50 cm⁻¹ raised to that, which understates the entropy of what is loosely bound.", "°C": [200, 300, 400], "forward": {"rev-vdW-DF2_zero_point_change_to_the_top_eV": -0.24, "rev-vdW-DF2_prefactor_over_the_top_at_300_°C_per_s": "9.3e+12", "log10_rate_constant_per_s": {"rev-vdW-DF2": [4.2, 5.8, 7.0], "r²SCAN+rVV10": [3.2, 5.0, 6.3], "optB88-vdW": [3.9, 5.6, 6.8], "RPBE": [3.8, 5.5, 6.7], "range": [1.0, 0.8, 0.7], "range_without_RPBE": [1.0, 0.8, 0.7]}}, "backward": {"rev-vdW-DF2_zero_point_change_to_the_top_eV": -0.06, "rev-vdW-DF2_prefactor_over_the_top_at_300_°C_per_s": "2.2e+12", "log10_rate_constant_per_s": {"rev-vdW-DF2": [4.5, 5.8, 6.8], "r²SCAN+rVV10": [3.8, 5.3, 6.3], "optB88-vdW": [4.0, 5.4, 6.5], "RPBE": [3.3, 4.9, 6.0], "range": [1.2, 0.9, 0.8], "range_without_RPBE": [0.7, 0.5, 0.5]}}}, "in_rev-vdW-DF2": {"apart": {"NH2NH*": "N to 2 Ir; N to 1 Ir", "H*": "H to 1 Ir", "NHNH*": "N to 1 Ir (×2)"}, "along_the_path": {"before": {"eV_against_the_top_on_the_structures_mesh": -1.06, "parting_N3–H4_Å": 1.03, "bonded": "N to 2 Ir; N to 1 Ir"}, "top": {"eV_against_the_top_on_the_structures_mesh": 0.0, "parting_N3–H4_Å": 1.48, "bonded": "N to 2 Ir; N to 1 Ir; H to 1 Ir"}, "after": {"eV_against_the_top_on_the_structures_mesh": -0.6, "parting_N3–H4_Å": 2.98, "bonded": "N to 2 Ir; N to 1 Ir; H to 1 Ir"}}, "at_the_top": {"bonds_to_the_slab_Å": {"N1–Ir(s)": [2.08, 2.16], "N3–Ir(s)": [2.08], "H4–Ir(s)": [1.81]}, "own_bonds_Å": {"N1–H2": 1.03, "N1–N3": 1.41, "N3–H5": 1.03}, "bader_charge_e": -0.26, "bader_charges_e": {"N1": -0.62, "H2": 0.4, "N3": -0.6, "H4": 0.19, "H5": 0.38}, "work_function_eV": {"clean": 5.75, "with_it": 4.91}, "d_band_centre_of_the_bonded_atoms_when_clean_eV": -2.13, "largest_move_of_a_slab_atom_Å": 0.12, "wavenumbers_cm-1": "1281i 247 291 405 459 531 683 725 866 952 1040 1181 1303 3279 3324", "structure_Å": "N1 0.00 0.00 1.65; H2 0.51 -0.32 2.49; N3 -1.28 0.52 1.93; H4 -2.28 -0.51 1.57; H5 -1.29 1.20 2.70; Ir(s) 1.04 1.09 0.11; Ir(s) -0.24 -1.28 0.03; Ir(s) -1.73 1.20 0.01; Ir(s) -3.05 -1.23 0.09"}}, "run_times": ["a search for a fragment's poses with the learned potential PET-MAD (101 atoms): 131 s on 16 vCPUs (AMD EPYC).", "a search for a step's saddles with the learned potential PET-MAD (101 atoms): 1,073 s on 16 vCPUs (AMD EPYC).", "rev-vdW-DF2 search for a saddle and its ends in our DFT code, with the learned potential PET-MAD choosing the steps (101 atoms): 966 s on 16 vCPUs (AMD EPYC).", "rev-vdW-DF2 relaxation of a slab in our DFT code (96 atoms): 58 s on 16 vCPUs (AMD EPYC).", "rev-vdW-DF2 single point on a slab in our DFT code, with a search for lower electronic states, 3 runs (96 to 101 atoms): 30 to 772 s each on 16 vCPUs (AMD EPYC).", "r²SCAN+rVV10 single point on a slab in our DFT code, with a search for lower electronic states, 2 runs (96 to 101 atoms): 206 to 314 s each on 16 vCPUs (AMD EPYC).", "optB88-vdW single point on a slab in our DFT code, with a search for lower electronic states, 2 runs (96 to 101 atoms): 52 to 119 s each on 16 vCPUs (AMD EPYC).", "RPBE single point on a slab in our DFT code, with a search for lower electronic states, 2 runs (96 to 101 atoms): 39 to 73 s each on 16 vCPUs (AMD EPYC).", "searches for saddles and their ends with a learned potential, and not DFT (101 atoms): 5 s on one shared H100.", "rev-vdW-DF2 force constants of an adsorbate by finite differences in our DFT code (101 atoms): 1,192 s on 16 vCPUs (AMD EPYC)."]}